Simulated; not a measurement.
{"formula": "RbNaSe3", "space_group": "Cmc2_1", "property": "electric field gradients and quadrupole couplings", "method": {"name": "r²SCAN+rVV10", "program": "dft", "known_error": "In our tests on 74 crystals, 83 quadrupole couplings of various elements lay typically 10% from the measured ones, and within 25% four times in five, though small ones can be far off."}, "notes": ["The gradients are for atoms at rest. Vzz is the tensor's principal value of largest size. A coupling is the size of eQVzz/h, for the isotope's tabulated quadrupole moment Q (Stone, IAEA, INDC(NDS)-0833, 2021). A site's number counts its element's sites in the structure's order.", "The remaining notes are on the crystal's structure and ground state.", "The gap in r²SCAN+rVV10 is typically 20 to 30% too narrow, by our tests."], "structure": {"cell": {"a": 7.569, "b": 9.775, "c": 7.908}, "sites": [["Rb", "4a", 0, 0.0094, 0], ["Na", "4a", 0, 0.3661, 0.0467], ["Se", "4a", 0, 0.332, 0.5853], ["Se", "8b", 0.2427, 0.2779, 0.7658]], "relaxed_in": "r²SCAN+rVV10", "starting_structure": "a calculated one, made by putting other elements into a structure from the Materials Project or the Crystallography Open Database and relaxing it with the learned potential PET-OMat"}, "values": {"sites": {"Rb": {"Vzz_1e21_V_per_m2": -3.46, "asymmetry": 0.69, "isotope": "87Rb", "quadrupole_coupling_size_MHz": 11.2, "highest_NQR_line_MHz": 6.02}, "Na": {"Vzz_1e21_V_per_m2": 0.27, "asymmetry": 0.47, "Vzz_axis": "towards a neighbouring Se", "isotope": "23Na", "quadrupole_coupling_size_MHz": 0.682, "highest_NQR_line_MHz": 0.353}, "Se1": {"Vzz_1e21_V_per_m2": -56.8, "asymmetry": 0.33}, "Se2": {"Vzz_1e21_V_per_m2": 63.2, "asymmetry": 0.03}}}, "ground_state": {"method": "r²SCAN+rVV10", "program": "dft", "energy_above_hull_meV_per_atom": 24, "magnetic_order": "none"}, "run_times": {"this_property": ["r²SCAN+rVV10 single point with electric field gradients (10 atoms, 128 k-points): 20 s on 4 vCPUs (AMD EPYC)."]}}